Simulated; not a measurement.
{"formula": "Hf5Co4Pd", "space_group": "P4/mmm", "property": "electric field gradients and quadrupole couplings", "method": {"name": "r²SCAN", "program": "our DFT code", "known_error": "In our tests on 74 crystals, none a known magnet or with a U, 83 quadrupole couplings lay typically 10% from the measured ones, but small ones can be far off, and in four salts with nearly degenerate d orbitals Fe's Mössbauer splittings were mostly 1.6 to 3 times too large."}, "notes": ["The gradients are for atoms at rest. Vzz is the tensor's principal value of largest size. A coupling is the size of eQVzz/h, for the isotope's tabulated quadrupole moment Q (Stone, IAEA, INDC(NDS)-0833, 2021). A site's number counts its element's sites in the structure's order.", "Spin–orbit coupling is left out, which can move the gradients at and beside Hf. In our tests it moved some heavy elements' by next to nothing, and Bi's in Bi₂Se₃ by over half.", "The gradient at Pd is what is left of large parts that cancel. In our repeats of gradients over 0.3 × 10²¹ V/m² that passed our other checks, our DFT code's and VASP's sizes differed by over a quarter at 3 of 36 sites of Pd and 12 of 55 of Pt.", "The gradients are those of the magnetic state, whose order, uneven filling of the orbitals or slight distortion can give a site a gradient or an asymmetry that the structure's symmetry forbids. Where it makes a site's atoms differ, the largest is given. An NQR line leaves out the hyperfine field of that order, which would split it.", "The remaining notes are on the crystal's structure and ground state.", "r²SCAN puts the magnetic metals Cr, Fe and Co too low in energy beside many of their compounds, so one that has been made can seem unstable, most of all where that element is among its competing phases.", "r²SCAN can give a metal moments that are too large, or that the real one lacks, and can choose the wrong order."], "caution": "Some of these results are doubtful; see the notes after them.", "structure": {"cell": {"a": 3.178, "c": 16.212}, "sites": [["Hf", "1a", 0, 0, 0], ["Hf", "2g", 0, 0, 0.1949], ["Hf", "2g", 0, 0, 0.3903], ["Co", "2h", 0.5, 0.5, 0.0979], ["Co", "2h", 0.5, 0.5, 0.2932], ["Pd", "1d", 0.5, 0.5, 0.5]], "relaxed_in": "r²SCAN", "starting_structure": "a calculated one from the Alexandria database"}, "values": {"sites": {"Hf1": {"Vzz_1e21_V_per_m2": -0.59, "asymmetry": 0.0, "isotope": "177Hf", "quadrupole_coupling_size_MHz": 48.1, "highest_NQR_line_MHz": 10.3}, "Hf2": {"Vzz_1e21_V_per_m2": -0.09, "asymmetry": 0.0, "isotope": "177Hf", "quadrupole_coupling_size_MHz": 7.62, "highest_NQR_line_MHz": 1.63}, "Hf3": {"Vzz_1e21_V_per_m2": null}, "Co1": {"Vzz_1e21_V_per_m2": -0.32, "asymmetry": 0.0, "Vzz_axis": "along c", "isotope": "59Co", "quadrupole_coupling_size_MHz": 3.28, "highest_NQR_line_MHz": 0.704}, "Co2": {"Vzz_1e21_V_per_m2": -0.22, "asymmetry": 0.0, "Vzz_axis": "along c", "isotope": "59Co", "quadrupole_coupling_size_MHz": 2.25, "highest_NQR_line_MHz": 0.481}, "Pd": {"Vzz_1e21_V_per_m2": -4.14, "asymmetry": 0.0, "isotope": "105Pd", "quadrupole_coupling_size_MHz": 66.1, "highest_NQR_line_MHz": 19.8}}}, "ground_state": {"method": "r²SCAN", "program": "our DFT code", "energy_above_hull_meV_per_atom": 22, "magnetic_order": "antiferromagnetic"}, "notes_on_the_results": {"notes": ["In 10²¹ V/m², Vzz comes out as +0.02 (asymmetry 0.00) at Hf3. That isn't given as a value, since it changes much with the k-points.", "At Co1, a coarser mesh of k-points changes the gradient by 12%.", "At Co2, a coarser mesh of k-points changes the gradient by 16%.", "By Löwdin's projections, Co1's d orbitals hold 7.76 electrons, and dxy + dx²−y² − (dxz + dyz)/2 − dz² is −0.01, with z along the axis of Vzz; Co2's d orbitals hold 7.75 electrons, and dxy + dx²−y² − (dxz + dyz)/2 − dz² is −0.04, with z along the axis of Vzz. These counts move charge from anions to cations, so they compare only between sites with like neighbours, and to about 0.03 electron. A positive imbalance makes Vzz more positive, but uneven p orbitals, which aren't counted, often outweigh it.", "At Hf1, Hf2 and Pd, a coarser mesh of k-points may change the gradient by up to a quarter, or by 0.04 × 10²¹ V/m² where it is small."]}, "run_times": {"this_property": ["Our DFT code, r²SCAN single point with electric field gradients, 2 runs (20 atoms, spin-polarised): 79 s (256 k-points) and 4.3 min (578 k-points) on 16 vCPUs (Intel Xeon).", "Our DFT code, r²SCAN single point (20 atoms, 256 k-points, spin-polarised): 2.8 min on 16 vCPUs (Intel Xeon).", "Together these used 2.2 vCPU-hours."]}}